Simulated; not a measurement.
{"formula": "V2Pt9In", "space_group": "P4/mmm", "property": "orbital make-up of the electronic states", "method": {"name": "r²SCAN, with Löwdin's projections of the states", "program": "our DFT code", "known_error": "In our tests on 61 crystals, our DFT code and VASP agreed within 0.05 eV on a centre and 1 point on a share nine times in ten, but another choice of orbitals often changes a share by 10 to 60% of itself, and typically moves a centre by 0.1 eV, or by 0.3 for an early metal's d and 0.7 for a metal's p."}, "notes": ["Our DFT code projects the states on free atoms' orbitals, made orthogonal by Löwdin's method, and our own script averages over energy, so counts and shares are approximate.", "A shell's centre is the mean energy of the middle 80% of its filled states, over all its element's atoms, and its marks are the means around their 10% and 90% points. Its count includes its share of the bonds, so a formally empty shell has one too.", "Energies are from the Fermi level, and states are counted down to −12 eV, or −17 for V 3d, In 5s and In 5p. A shell may have gaps between its marks, so its centre is a mean and needn't be a level. Weight in a distant band can pull a mark far out, and the centre too.", "Densities of states are of both spins, and are converged to about 5%, except beside narrow peaks and in dips. Those at the Fermi level are averaged over about 0.1 eV, so beside a steep edge they take in its tail.", "The rest of the states lies in shells that aren't named, such as most elements' outer s, or in no orbital, as between the atoms. Most metals' empty p shells aren't projected on, so their neighbours' counts and shares take in part of that weight.", "These states are calculated without spin–orbit coupling, which would split In 5p and Pt 5d.", "The remaining notes are on the crystal's structure and ground state.", "r²SCAN can give a metal moments that are too large, or that the real one lacks, and can choose the wrong order."], "values": {"filled_shells": {"V 3d": {"electrons_per_atom": 3.7, "centre_eV": -2.4, "lower_mark_eV": -5.8, "upper_mark_eV": -0.3}, "Pt 5d": {"electrons_per_atom": 8.9, "centre_eV": -3.71, "lower_mark_eV": -6.1, "upper_mark_eV": -1.2}, "In 5s": {"electrons_per_atom": 1.2, "centre_eV": -6.56, "lower_mark_eV": -9.5, "upper_mark_eV": -1.2}, "In 5p": {"electrons_per_atom": 2.1, "centre_eV": -4.89, "lower_mark_eV": -8.0, "upper_mark_eV": -1.5}}, "states_at_the_fermi_level_per_eV_per_atom": 0.58, "mean_states_per_eV_per_atom_in_ranges_from_the_fermi_level": {"−1.5 to 0 eV": 0.8, "−0.3 to 0 eV": 0.76, "0 to 0.3 eV": 0.62, "0 to 1.5 eV": 0.74}, "shares_at_the_fermi_level_percent": {"Pt 5d": 76, "V 3d": 19, "In 5p": 1, "the rest": 4}, "states_at_the_fermi_level_per_eV_per_atom_of_its_element": {"V 3d": 0.66, "Pt 5d": 0.59, "In 5s": 0.017, "In 5p": 0.07}}, "structure": {"cell": {"a": 3.923, "c": 11.885}, "sites": [["V", "2g", 0, 0, 0.3331], ["Pt", "1c", 0.5, 0.5, 0], ["Pt", "2e", 0, 0.5, 0.5], ["Pt", "2h", 0.5, 0.5, 0.3383], ["Pt", "4i", 0, 0.5, 0.1779], ["In", "1a", 0, 0, 0]], "relaxed_in": "r²SCAN", "starting_structure": "a calculated one from the Alexandria database"}, "ground_state": {"method": "r²SCAN", "program": "our DFT code", "energy_above_hull_meV_per_atom": 2, "magnetic_order": "antiferromagnetic"}, "notes_on_the_results": {"notes": ["Within 1.5 eV of the Fermi level the density of states, per eV and atom and averaged over about 0.1 eV, is highest (1.15) at +0.75 eV. It stays above half of that from +0.12 to +0.93 eV. Within 1.5 eV of the Fermi level it is lowest (0.49) at +1.00 eV."]}, "run_times": {"this_property": ["Our DFT code, r²SCAN single point with density of states (24 atoms, 243 k-points, 867-point k-mesh for the density of states, spin-polarised): 2.3 min on 16 vCPUs (AMD EPYC)."]}}